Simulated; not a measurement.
{"film": "amorphous In–Ga–Zn oxide (In:Ga:Zn = 4:2:3)", "defect": "one added H", "method": "Plane-wave PAW DFT in VASP 6.6.1, with the potentials In_d, Ga_d_GW, Zn, O and H, at 450 eV, in a periodic amorphous cell of about 72 metal atoms, made self-consistent at the one k-point (¼, ¼, ¼). Each run begins with a rough one in PBEsol, which in a charged cell gives a BRMIX warning, as it starts from neutral atoms. Every run is a single point at a structure that r²SCAN relaxed in our DFT code, in a cell that a learned potential had quenched. A defect's structure is a minimum from a search about one site. It needn't be the lowest there, nor its charge the stable one. The cell has one defect for about 100 O, and a uniform background cancels any charge. Its O are matched to the perfect film's by the least movement, which also names any vacant site, and a distance from the defect is from the nearest of that site and its H. r²SCAN and LAK are meta-GGAs, and HSE06 is a screened hybrid. A quadrupole coupling, as NMR sees it, is C_Q = eQV_zz/h, where V_zz is the largest principal value in size of the electric field gradient at the nucleus, with the atoms at rest and no spin. η is that tensor's asymmetry, from 0 to 1, and near 1 the sign of C_Q means little. Q is 2.85783 for ²H, −25.58 for ¹⁷O, 772 for ¹¹⁵In, 107 for ⁷¹Ga and 122 for ⁶⁷Zn, in mb (Pyykkö, Mol. Phys. 116, 1328, 2018), the last good to 8%. The cores are frozen, so their polarisation is left out. The atoms described are any H, any hydroxyl's O, the nearest metal to any H on metal and, where electrons are trapped, the nearby metal or pair of metals whose spheres gain most s electrons in r²SCAN. Beside an H, those must also match the metals that hold the electrons in our DFT code. If that leaves no O or no metal, the most changed one is added, which is that within 4 Å whose 1s level the defect moves most, up or down. In, Ga and Zn count as bonded to O within 2.65, 2.35 and 2.5 Å, and to H within 2.45, 2.2 and 2.25, and H to O within 1.3.", "film's_making": "The film is modelled by 6 cubic, periodic and stoichiometric cells of 168 atoms, with no surface and no hydrogen of their own. A learned potential cooled each from a melt, at 10 K/ps from 1,900 to 700 K, at no pressure. 2 more of this film's cells were dropped for beginning to crystallise. r²SCAN relaxed the cells to zero pressure, though a cube keeps a shear stress of about 1 GPa, and aged them: it put a vacancy (neutral, and +2) or a proton at each O, or a hydride beside each metal atom, relaxed, undid that and relaxed again, and kept any form that was over 0.04 eV lower with no O–O or metal–metal bond. A wider search can still find lower ones. A sputtered or ALD film isn't made so, and its structure may differ.", "known_errors": "Against PySCF's r²SCAN with all electrons in 11 small molecules, the gradients at In, Ga and Zn were on average 10 to 12% too small with the usual potentials, and 2 to 4% with semicore ones, which free the next s and p shells. With either they were about 4% too small at O, and 3% too large at H. In four cells of amorphous InGaZnO₄, semicore potentials raised In's by 10%, Ga's by 9% and Zn's by 4%. No value here is corrected for that. In five defects' cells with the usual potentials, a cutoff of 600 eV or four k-points moved an element's in r²SCAN by under 1% on average. No larger cell was tried, and no second code has repeated a film.", "lab_check": "Against seven measured couplings of Zn, Ga and O in crystalline oxides and hydroxides, r²SCAN's median miss was 20%, which misses our bar of 15%, LAK's 20% and HSE06's 18%. r²SCAN's were 20 to 26% too small at three Ga, 43% at the one Zn, and up to 17% too large at three O. With semicore potentials, which we tried afterwards, its median miss was 18%. We found none at In or H, or in a film.", "series": "Quadrupole couplings: added H atoms in amorphous In–Ga–Zn oxide (In:Ga:Zn = 4:2:3)", "cell": {"name": "cell 5, site 96", "atoms_with_no_defect": "In32 Ga16 Zn24 O96", "side_Å": 12.91, "film's_density_g/cm³": 6.04}, "charge": "+1", "hydrogen_is": "a hydroxyl", "atoms_within_4_Å_of_the_defect_or_described_below,_by_their_numbers_in_this_cell,_xyz_in_Å": "H 168: 0.00 0.00 0.00; O 167: 0.89 0.27 -0.33; O 152: -1.61 -0.44 0.47; Zn 61: -0.57 -1.52 1.70; Zn 71: 0.64 2.36 -0.31; Ga 46: -2.10 -0.99 -1.22; O 98: -1.08 0.02 -2.41; O 143: -0.55 2.29 1.21; In 16: 1.00 -0.22 -2.51; In 23: 2.68 -0.58 0.55; Zn 51: -2.27 1.42 0.82; O 91: 1.34 -1.93 1.71; O 110: -0.05 -0.19 3.17; Ga 38: -0.09 1.65 2.81; O 80: 0.93 -2.29 -2.54; O 76: -0.61 3.22 -1.60; O 97: 3.34 0.00 -1.49; O 96: 1.64 1.79 -2.75; O 163: 2.60 2.58 -0.23; O 128: -2.05 -2.83 -1.42; O 136: -3.05 2.12 -0.91; O 84: 0.02 -3.93 0.06; O 153: 2.91 0.18 2.66; In 6: -2.08 1.86 -2.83", "nuclei": [{"nucleus": "²H of atom 168", "is": "a hydroxyl's H", "neighbours_(and_how_many_O_each_metal_has)": "nearest O at 0.989 and 1.73 Å; its O has Zn at 2.10 Å (4 O), In at 2.16 Å (6 O), In at 2.25 Å (6 O)", "C_Q_MHz": {"r²SCAN": 0.215, "LAK": 0.214, "HSE06": 0.216}, "η": {"r²SCAN": 0.03, "LAK": 0.03, "HSE06": 0.04}}, {"nucleus": "¹⁷O of atom 167", "is": "a hydroxyl's O", "neighbours_(and_how_many_O_each_metal_has)": "Zn at 2.10 Å (4 O), In at 2.16 Å (6 O), In at 2.25 Å (6 O); H at 0.989 Å", "from_the_defect_Å": 0.99, "in_the_perfect_film": "Zn at 2.03 Å (4 O), Zn at 2.09 Å (4 O), In at 2.10 Å (6 O), In at 2.20 Å (6 O)", "moved_from_there_Å": 0.21, "in_the_perfect_film_in_r²SCAN": {"C_Q_MHz": -1.82, "η": 0.49}, "C_Q_MHz": {"r²SCAN": -4.52, "LAK": -4.8, "HSE06": -4.58}, "η": {"r²SCAN": 0.36, "LAK": 0.31, "HSE06": 0.39}}, {"nucleus": "⁶⁷Zn of atom 61", "is": "the most changed metal within 4 Å", "neighbours": "O at 1.93, 1.95, 2.02 and 2.05 Å; nearest metal In at 3.04 Å", "from_the_defect_Å": 2.35, "in_the_perfect_film": "O at 1.90, 1.95, 2.08 and 2.09 Å; nearest metal In at 3.05 Å", "moved_from_there_Å": 0.82, "in_the_perfect_film_in_r²SCAN": {"C_Q_MHz": -32.4, "η": 0.66}, "C_Q_MHz": {"r²SCAN": 18.9, "LAK": 19.3, "HSE06": 19.2}, "η": {"r²SCAN": 0.93, "LAK": 0.92, "HSE06": 0.97}}], "other_atoms_within_4_Å": {"columns": "the atom (and its neighbours), its distance from the defect in Å, C_Q in MHz in the perfect film in r²SCAN, the same here in r²SCAN, LAK and HSE06, and η here in r²SCAN", "rows": ["O 152 (GaZn2) 1.73 5.03 4.83 4.56 4.95 0.19", "Zn 71 (4 O) 2.46 16.1 22.3 22.9 22.9 0.56", "Ga 46 (4 O) 2.62 -9.0 9.8 9.7 10.2 0.31", "O 98 (In2Ga) 2.64 4.91 4.99 4.62 5.25 0.27", "O 143 (GaZn2) 2.65 3.90 4.33 4.05 4.47 0.86", "In 16 (6 O) 2.71 -189 240 238 252 0.71", "In 23 (6 O) 2.79 -157 -78 -77 -82 0.51", "Zn 51 (4 O) 2.80 -12.9 13.5 13.7 13.7 0.68", "O 91 (In3Zn) 2.91 -1.45 -0.87 0.91 -0.79 0.91", "O 110 (InGaZn2) 3.18 -2.82 -2.85 -2.77 -2.92 0.35", "Ga 38 (4 O) 3.25 -23.2 22.6 -22.6 -23.7 1.00", "O 80 (In2Zn) 3.55 -5.43 -5.59 -5.21 -5.93 0.86", "O 76 (In2Zn2) 3.64 1.88 2.32 2.11 2.44 0.61", "O 97 (In2Ga2, was In2Ga2Zn) 3.65 -2.49 -2.43 -2.33 -2.51 0.42", "O 96 (In2Ga) 3.67 4.85 5.07 4.75 5.27 0.24", "O 163 (Ga2Zn) 3.67 3.47 3.41 3.18 3.52 0.38", "O 128 (In2GaZn) 3.77 -3.09 -3.16 -3.01 -3.25 0.36", "O 136 (In2Zn2) 3.82 3.24 2.99 2.78 3.16 0.42", "O 84 (In4) 3.93 -2.54 -2.33 -2.23 -2.47 0.91", "O 153 (In4) 3.95 -2.17 -2.34 -2.20 -2.45 0.52", "In 6 (6 O) 3.97 -145 -150 -149 -158 0.92"]}, "run_times": ["r²SCAN ground state, with core levels and field gradients, in VASP, 2 runs (168 to 169 atoms): 657 to 795 s each on 16 vCPUs (AMD EPYC).", "LAK ground state, with core levels and field gradients, in VASP (169 atoms): 588 s on 16 vCPUs (AMD EPYC).", "HSE06 ground state, with core levels and field gradients, in VASP (169 atoms): 3,141 s on 16 vCPUs (Intel Xeon)."]}